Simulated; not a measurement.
{"formula": "Ca3P", "space_group": "P2_1/m", "property": "magnetic ground state among collinear orders", "method": {"name": "r²SCAN+rVV10", "program": "dft", "known_error": "On metals with no moment on V to Ni or in an f shell in our tests, it told rightly whether a magnet has a net moment or is an antiferromagnet in 4 of 7, gave moments to 7 of 18 that have no magnetic order, and made weak magnets' moments several times too large. Its competing phases and elements may have used any of our builds. Put on one zero, their energies agreed within 0.13 meV per atom in nine of ten, but about one magnetic run in fifty ended in another state."}, "notes": ["The moments are spins alone, and a site's is that within a sphere whose radius is about 0.4 of its atom's shortest bond.", "A label such as Ca1 counts that element's sites, in the structure's order."], "caution": "Some of these results are doubtful; see the notes after them.", "structure": {"cell": {"a": 7.142, "b": 3.879, "c": 9.905, "beta": 107.23}, "sites": [["Ca", "2e", 0.0329, 0.25, 0.3145], ["Ca", "2e", 0.5732, 0.25, 0.3468], ["Ca", "2e", 0.713, 0.25, 0.9725], ["P", "2e", 0.2841, 0.25, 0.8121]], "relaxed_in": "r²SCAN+rVV10", "starting_structure": "a calculated one from the Alexandria database"}, "values": {"magnetic_order": "antiferromagnetic", "kind_of_order_is_decided_in_this_method": true, "net_moment_μB_per_formula_unit": 0.0, "site_moments_μB": {"Ca1": [0.06, -0.06]}}, "ground_state": {"method": "r²SCAN+rVV10", "program": "dft", "energy_above_hull_meV_per_atom": 96}, "notes_on_the_results": {"notes": ["By their coarse meshes of k-points, the list's energies can be several meV off.", "Spins are parallel out to 4.30 Å, and opposed in all of the Ca1–Ca1 pairs at 6.41 Å and in all at 6.88 Å. The spins form (1 0 −1) layers 2.9 to 3.7 Å apart, two up and two down. DFT often gives a metal weak moments that the real one lacks, so this one's may not be real.", "This is the lowest state found from seven collinear starts. The list's distances and energies, per magnetic atom, are from rougher runs with fewer k-points, on the structure relaxed from parallel spins. With the two compared states relaxed and with the full k-points, this state lies 12.7 meV per magnetic atom below parallel spins. Most of the moment lies outside the spheres of the atoms that count as magnetic, so these energies aren't couplings between those atoms' spins. The atoms that count as magnetic here are 1/3 of the Ca."]}}